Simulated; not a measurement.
{"formula": "NiV3O8", "space_group": "C2", "property": "electronic permittivity and Born charges", "method": {"name": "HSE06 perturbation theory, with the ions held, on the structure from r²SCAN+U (U = 2.4 eV on Ni and 1 eV on V), in its magnetic order", "program": "dft", "known_error": "In our tests of HSE06 on 15 magnetic insulators, beside four in which it gave no value or didn't finish, the electronic permittivity was typically 6% from the measured one, and no crystal's mean error was much over 10%, except in two compounds of Eu, whose values were 20 and 51% too high."}, "notes": ["The indices and the reflectance, at normal incidence, hold well below the gap and above the vibrations, and the polarisability is by Clausius and Mossotti's relation. A single permittivity is a mean over directions, and the single index and the reflectance follow from the mean electronic permittivity. The principal indices are listed lowest first, and the birefringence is their spread.", "Tensors have x along a and y in the plane of a and b, and a Born tensor is that of the atom at its site's listed position, with a row for each direction of the field. An element's sites are numbered in the structure's order.", "The structure's stability wasn't tested in HSE06.", "The remaining notes are on the crystal's structure and ground state.", "In our tests on oxides, the gap in r²SCAN with a U missed measured ones by 0.5 eV on average, and was about as often too wide as too narrow.", "r²SCAN+U can choose the wrong magnetic order, or give one to a crystal that really has none."], "caution": "Some of these results are doubtful; see the notes after them.", "values": {"electronic_permittivity": 3.41, "refractive_index": 1.85, "principal_refractive_indices": [1.827, 1.829, 1.882], "birefringence": 0.054, "reflectance_below_the_gap": 0.088, "electronic_polarisability_Å3_per_formula_unit": 24.6, "electronic_permittivity_tensor": [[3.52, 0, -0.07], [0, 3.35, 0], [-0.07, 0, 3.36]], "born_charges_e": [{"site": "Ni", "mean": 2.59, "tensor": [[2.87, 0, 0.16], [0, 2.35, 0], [-1.14, 0, 2.54]]}, {"site": "V1", "mean": 5.17, "tensor": [[4.86, 0, -0.87], [0, 5.25, 0], [1.37, 0, 5.4]]}, {"site": "V2", "mean": 4.58, "tensor": [[4.88, -0.44, 0.22], [-0.82, 4.46, -0.99], [-0.25, 0.97, 4.41]]}, {"site": "O1", "mean": -2.55, "tensor": [[-2.18, 2.22, 1.54], [1.84, -3.05, -1.69], [1.28, -2.0, -2.43]]}, {"site": "O2", "mean": -1.7, "tensor": [[-1.64, -1.31, -0.7], [-1.01, -2.24, -0.68], [-0.71, -1.21, -1.22]]}, {"site": "O3", "mean": -2.39, "tensor": [[-2.88, -1.44, -1.94], [-2.06, -1.83, -1.65], [-2.11, -1.14, -2.46]]}, {"site": "O4", "mean": -1.83, "tensor": [[-2.05, 0.59, 1.24], [0.9, -1.15, -1.08], [1.67, -0.87, -2.28]]}]}, "structure": {"cell": {"a": 8.132, "b": 7.558, "c": 7.542, "beta": 92.91}, "sites": [["Ni", "2a", 0, 0, 0], ["V", "2b", 0, 0.6321, 0.5], ["V", "4c", 0.1935, 0.327, 0.2481], ["O", "4c", 0.0666, 0.4998, 0.3257], ["O", "4c", 0.0772, 0.1556, 0.1871], ["O", "4c", 0.1679, 0.7672, 0.5732], ["O", "4c", 0.1999, 0.9001, 0.9188]], "relaxed_in": "r²SCAN+U (U = 2.4 eV on Ni and 1 eV on V)", "starting_structure": "a calculated one from the Alexandria database"}, "ground_state": {"method": "r²SCAN+U", "program": "dft", "energy_above_hull_meV_per_atom": 117, "magnetic_order": "antiferromagnetic"}, "notes_on_the_results": {"notes": ["Where the gap without exact exchange is narrow or closed, as it is here, HSE06's electronic permittivity can be far off.", "The remaining notes are on the crystal's structure and ground state.", "Another structure of this formula, one from the Materials Project in space group Cm, lies 57 meV per atom below the crystal.", "In rougher runs, whose k-points may differ, another magnetic order lies only 2.9 meV per magnetic atom above the one that is given, and has a gap in r²SCAN+U that is about 0.4 eV narrower."]}, "run_times": {"this_property": ["HSE06 single point (24 atoms, 3×3×3 k-mesh, spin-polarised): 24 min on 16 vCPUs (AMD EPYC).", "HSE06 DFPT permittivity and Born charges with their ground state (24 atoms, 3×3×3 k-mesh, further k-points of its own for the field's response, spin-polarised): 8.7 min on 32 vCPUs (AMD EPYC).", "Together these used 11 vCPU-hours."]}}